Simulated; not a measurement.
{"formula": "Mg4NiSn", "space_group": "Immm", "property": "Mössbauer parameters", "of": {"nucleus": "119Sn"}, "method": {"name": "r²SCAN", "program": "dft", "known_error": "In our tests its isomer shifts missed 27 measured ones by 0.12 mm/s on average, and its splittings were typically a quarter off, and too large for tin(II)."}, "notes": ["The parameters are for atoms at rest. Velocities are for the γ ray of 23.87 keV. The splitting has the sign of eQVzz, for the excited level's tabulated quadrupole moment Q of −132 mb (Stone, IAEA, INDC(NDS)-0833, 2021).", "The isomer shift is against CaSnO₃ or SnO₂, from the density at the nucleus by a straight line that is fitted to the measured shifts of 27 sites. How well it ranks similar crystals hasn't been tested.", "Spin–orbit coupling is left out, which can move the gradients at and beside Sn. In our tests it moved some heavy elements' by next to nothing, and Bi's in Bi₂Se₃ by over half.", "Where the asymmetry is near 1, the signs and Vzz's axis say little."], "values": {"sites": {"Sn": {"isomer_shift_mm_per_s": 2.02, "quadrupole_splitting_mm_per_s": 0.51, "Vzz_1e21_V_per_m2": -5.35, "asymmetry": 0.96, "Vzz_axis": "along c"}}}, "structure": {"cell": {"a": 5.058, "b": 7.122, "c": 13.59}, "sites": [["Mg", "4g", 0, 0.2893, 0], ["Mg", "4i", 0, 0, 0.1667], ["Mg", "8l", 0, 0.2607, 0.3714], ["Ni", "4e", 0.2791, 0, 0], ["Sn", "4j", 0.5, 0, 0.3148]], "relaxed_in": "r²SCAN", "starting_structure": "a calculated one from the Alexandria database"}, "ground_state": {"method": "r²SCAN", "program": "dft", "energy_above_hull_meV_per_atom": 41, "magnetic_order": "none"}, "notes_on_the_results": {"notes": ["By Löwdin's projections, Sn's valence shell holds 1.79 s and 4.35 p electrons, of which the p orbital along the axis of Vzz holds 1.45 electrons, and the two across it 1.45 each on average. These counts move charge from anions to cations, so they compare only between sites with like neighbours, and to about 0.03 electron. In our tests an imbalance of under 0.2 electron followed the gradient poorly. In a few test crystals an s electron was worth about +3.6 mm/s of shift, and a p electron −0.4."]}, "run_times": {"this_property": ["r²SCAN single point with electric field gradients, 2 runs (12 atoms): 12 s (432 k-points) and 22 s (960 k-points) on 16 vCPUs (AMD EPYC).", "r²SCAN single point (12 atoms, 360 k-points): 13 s on 16 vCPUs (AMD EPYC).", "Together these used 13 vCPU-minutes."]}}